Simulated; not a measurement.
{"step": "CH3CH(CH3)CH3* → CH3CH(CH2)CH3* + H*", "abbreviations": {"CH3CH(CH2)CH3": "isobutyl, C4H9"}, "face": "Al₃Ti(110)", "about": "Part of a network of reactions for the thermal atomic layer deposition of Al3Ti on itself. The slab was cut from the crystal at rev-vdW-DF2's lattice (a = 3.833, c = 8.610 Å), and is 8.1 Å thick, with its lowest 57% of atoms held and Al outermost. In rev-vdW-DF2 it had the lowest surface energy of 23 endings of 9 low-index faces that aren't polar, each in its smallest cell, at chemical potentials midway between those of the film's equilibria with its two neighbouring solids. In rev-vdW-DF2's tests of this slab with Cl, CO and an adatom, a finer k-mesh than the energies' moved an energy of adsorption by up to 0.03 eV (1.9%), a wider cell (where the site was the same) by 0.007 eV (0.5%), and more held layers by 0.07 eV (4.5%), where the percentages are of those energies' mean size.", "method": "Plane-wave PAW DFT in our DFT code. rev-vdW-DF2 made the structures and vibrations, from starts that learned potentials proposed, and r²SCAN+rVV10, optB88-vdW and RPBE are single points on those structures. optB88-vdW is close kin to rev-vdW-DF2, so their agreement shows little, and RPBE has no dispersion, so it binds large fragments too weakly. A star marks what is adsorbed. Each fragment is alone in its cell on a clean face, where a film that grows is crowded and rough. Energies are electronic, with no zero-point energy unless they say so. The slab is Al66Ti18, with its lowest 48 atoms held, in a cell of 1.40 nm² by 27.5 Å, with a dipole correction. Its k-mesh is 2×2 shifted for structures and 3×3 shifted for energies, which are extrapolated from a Gaussian smearing of 0.2 eV. Each energy had a search for lower electronic states. rev-vdW-DF2's also tested for a magnet, and the other methods have spin only where it found one. Wavenumbers are with the slab held still, so by the reduced mass the stretch of a bond to one of its atoms is too low, by up to about half where that atom is much the lighter. Reactants and products are each at their lowest found, and apart, from runs that aren't among those timed here. Free molecules and solids were relaxed in rev-vdW-DF2 too, in cells and meshes of their own, and each method has one cutoff for them and the slab. Atoms count as bonded within 1.22 times the sum of their covalent radii plus 0.1 Å, and hollows of different stacking aren't told apart.", "search": "The learned potential PET-MAD began 18 scans and 40 guesses with the bonds half made, and refined the lowest, which it also tried at 24 other places. Another learned potential climbed from 32 copies of the lowest tops. DFT tried 4 of the lowest paths, and a lower one may exist. Moves between sites and conformers are taken to be faster than the step. One calculator jumped between all these structures, which is the likely cause of any warning on its trajectory's energy.", "known_errors": ["Against 15 barriers of small molecules on Ru, Rh, Ir and NiAl, derived from measurements (three are those of functionals that match molecular beams, one of them RPBE), the mean absolute error was 0.41 eV (46% of the mean size) in rev-vdW-DF2, 0.50 (55%) in r²SCAN+rVV10, 0.35 (39%) in optB88-vdW and 0.16 (18%) in RPBE. On average rev-vdW-DF2 put the 7 from the gas 0.56 eV (77%) too low, the 5 splittings on the surface 0.29 eV (31%) too low and the 3 recombinations 0.28 eV (22%) too high. In rev-vdW-DF2, 29 differences between them of over 0.2 eV (0.87 on average) were 58% off, and 86% had the right sign. So rev-vdW-DF2 missed our pass mark (0.2 eV and 25%, with differences under 50% off and 85% right in sign). RPBE met it. Trends between faces are barely tested. No measured case had a halogen, a precursor or a large ligand, or was on Mo or a silicide.", "A random 162 steps were searched again on PET-MAD alone, about three times as hard and from another seed. In rev-vdW-DF2 its top was over 0.1 eV lower (about 14% of a typical barrier) in 24, and that much higher in 11. Only 10 of the lower ones were converged saddles that lead to the products, and those were at most 0.5 eV lower.", "As a test of the program alone, VASP made r²SCAN+rVV10 single points on the same structures for 1099 steps of smaller fragments without spin. Its barriers differed from our DFT code's by a mean 0.004 eV (0.6% of their mean size), and by at most 0.03."], "outcome": "The top is a saddle that was converged on DFT's forces, with a negative curvature along its mode. DFT relaxations from its two sides gave the structures before and after it. Those could stop at 0.05 eV/Å, so either may be a shelf and no true minimum.", "top_above_the_reactants_eV": {"rev-vdW-DF2": 1.69, "r²SCAN+rVV10": 1.74, "optB88-vdW": 1.74, "RPBE": 1.89, "range": "0.20 eV, 11% of their mean size (0.05 eV without RPBE)"}, "top_above_the_free_molecule_eV": {"rev-vdW-DF2": 1.35, "r²SCAN+rVV10": 1.41, "optB88-vdW": 1.32, "RPBE": 2.04, "range": "0.72 eV, 47% of their mean size (0.09 eV without RPBE)", "signs": "agree"}, "reaction_energy_eV": {"rev-vdW-DF2": 0.57, "r²SCAN+rVV10": 0.61, "optB88-vdW": 0.57, "RPBE": 0.81, "range": "0.24 eV, 38% of their mean size (0.04 eV without RPBE)", "signs": "agree"}, "rates": {"about": "By transition-state theory, at kT/h over the highest in free energy of the top and the two sides, with no tunnelling, diffusion or count of equivalent paths. Where two fragments meet, a constant is per site, and is to be multiplied by both coverages. The adsorbate's atoms vibrate harmonically on a rigid slab, with imaginary modes and those under 50 cm⁻¹ raised to that, which understates the entropy of what is loosely bound.", "°C": [200, 300, 400], "forward": {"rev-vdW-DF2_zero_point_change_to_the_top_eV": -0.18, "rev-vdW-DF2_prefactor_over_the_top_at_300_°C_per_s": "9.1e+11", "log10_rate_constant_per_s": {"rev-vdW-DF2": [-4.2, -1.3, 0.7], "r²SCAN+rVV10": [-4.7, -1.7, 0.3], "optB88-vdW": [-4.6, -1.7, 0.4], "RPBE": [-6.3, -3.1, -0.8], "range": [2.1, 1.8, 1.5], "range_without_RPBE": [0.5, 0.4, 0.4]}}, "backward": {"rev-vdW-DF2_zero_point_change_to_the_top_eV": -0.03, "rev-vdW-DF2_prefactor_over_the_top_at_300_°C_per_s": "1.3e+13", "log10_rate_constant_per_s": {"rev-vdW-DF2": [1.4, 3.5, 5.0], "r²SCAN+rVV10": [1.4, 3.5, 5.0], "optB88-vdW": [1.0, 3.2, 4.7], "RPBE": [1.8, 3.8, 5.3], "range": [0.8, 0.6, 0.6], "range_without_RPBE": [0.4, 0.3, 0.3]}}, "from_the_gas": {"about": "Of an ideal gas that is trapped at every collision, and then either leaves or takes this step, on 15 sites a nm².", "collisions_per_site_and_s_at_10_Pa": [11000.0, 9600.0, 8900.0], "log10_chance_per_collision": {"rev-vdW-DF2": [-16.2, -13.8, -12.1], "r²SCAN+rVV10": [-16.8, -14.3, -12.5], "optB88-vdW": [-15.8, -13.5, -11.8], "RPBE": [-23.5, -19.8, -17.2], "range": [7.7, 6.3, 5.4], "range_without_RPBE": [1.0, 0.8, 0.7]}}}, "in_rev-vdW-DF2": {"apart": {"CH3CH(CH3)CH3*": "no bond to the slab", "CH3CH(CH2)CH3*": "C to 1 Al", "H*": "H to 2 Al and 1 Ti"}, "along_the_path": {"before": {"eV_against_the_top_on_the_structures_mesh": -1.67, "parting_C7–H9_Å": 1.1, "bonded": "no bond to the slab"}, "top": {"eV_against_the_top_on_the_structures_mesh": 0.0, "parting_C7–H9_Å": 1.65, "bonded": "C to 1 Al; H to 2 Al"}, "after": {"eV_against_the_top_on_the_structures_mesh": -1.23, "parting_C7–H9_Å": 2.75, "bonded": "C to 1 Al; H to 2 Al and 1 Ti"}}, "at_the_top": {"bonds_to_the_slab_Å": {"C7–Al(s)": [2.24], "H9–Al(s)": [1.74, 1.97]}, "own_bonds_Å": {"C1–C5": 1.53, "C5–C7": 1.53, "C5–C11": 1.53}, "bader_charge_e": -0.95, "bader_charges_e": {"C1": 0.02, "C5": 0.07, "C7": -0.41, "C11": 0.03}, "work_function_eV": {"clean": 4.3, "with_it": 4.11}, "largest_move_of_a_slab_atom_Å": 0.19, "wavenumbers_cm-1": "1181i 18 36 57 102 116 215 243 289 355 376 459 638 700 809 896 931 938 971 1016 1109 1159 1162 1290 1301 1346 1360 1372 1430 1434 1439 1447 1451 2813 2911 2919 2924 2974 2984 2991 2992 2996", "structure_Å": "C1 0.00 0.00 3.40; H2 -0.13 -1.05 3.72; H3 0.77 0.02 2.61; H4 0.37 0.58 4.26; C5 -1.32 0.58 2.89; H6 -1.67 -0.06 2.05; C7 -1.12 2.00 2.35; H8 -2.03 2.62 2.45; H9 -0.05 1.69 1.13; H10 -0.30 2.55 2.85; C11 -2.41 0.54 3.97; H12 -2.57 -0.49 4.32; H13 -2.12 1.16 4.83; H14 -3.37 0.92 3.58; Al(s) -1.39 2.18 0.13; Al(s) 1.46 2.09 -0.05"}}, "notes": ["In RPBE the reactant lies above the free molecule at this structure, so that method's rates here mean little.", "No barrier was sought between the gas and its adsorbed state."], "run_times": ["a search for a fragment's poses with the learned potential PET-MAD (98 atoms): 581 s on 16 vCPUs (AMD EPYC).", "a search for a step's saddles with the learned potential PET-MAD (98 atoms): 1,360 s on 16 vCPUs (AMD EPYC).", "rev-vdW-DF2 search for a saddle and its ends in our DFT code, with the learned potential PET-MAD choosing the steps, 2 runs (98 atoms): 452 to 818 s each on 16 vCPUs (AMD EPYC).", "rev-vdW-DF2 relaxation of a slab in our DFT code (84 atoms): 22 s on 16 vCPUs (AMD EPYC).", "rev-vdW-DF2 single point on a slab in our DFT code, with a search for lower electronic states, 3 runs (84 to 98 atoms): 15 to 220 s each on 16 vCPUs (AMD EPYC).", "r²SCAN+rVV10 single point on a slab in our DFT code, with a search for lower electronic states, 2 runs (84 to 98 atoms): 85 to 165 s each on 16 vCPUs (AMD EPYC).", "optB88-vdW single point on a slab in our DFT code, with a search for lower electronic states, 2 runs (84 to 98 atoms): 29 to 34 s each on 16 vCPUs (AMD EPYC).", "RPBE single point on a slab in our DFT code, with a search for lower electronic states, 2 runs (84 to 98 atoms): 21 to 30 s each on 16 vCPUs (AMD EPYC).", "searches for saddles and their ends with a learned potential, and not DFT (98 atoms): 24 s on one shared H100.", "rev-vdW-DF2 force constants of an adsorbate by finite differences in our DFT code, 3 runs (98 atoms): 400 to 1,099 s each on 16 vCPUs (AMD EPYC, Intel Xeon)."]}